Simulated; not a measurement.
{"formula": "SnO2", "space_group": "P4_2/mnm", "property": "an insulator's quasiparticle gap, as photoemission measures it", "method": {"name": "a repeat of G₀W₀, starting from the crystal as relaxed in r²SCAN", "program": "VASP 6.6.1", "settings": {"start": "r²SCAN"}, "as_run": ["G₀W₀ was repeated only on a coarser k-mesh and with the smaller bases, with no estimate of the repeat's own error. The corrections for finer meshes and for the largest basis are our DFT code's in both results, and are unchecked."], "by_quantity": ["band gap, least direct gap: G₀W₀ from r²SCAN"], "the_first_calculation_in_general": "One step of many-body perturbation theory corrects a starting functional's band edges for screened exchange and correlation. Excitons, phonons and spin–orbit coupling, which usually lower absorption edges, are left out. Started from r²SCAN it averaged 0.1 eV above 24 simple solids' measured gaps, and started from HSE06 0.3, scattering by 0.2. From r²SCAN, shallow filled d levels left gaps too narrow, by 1.4 eV in CuCl and 0.5 in ZnO, probably partly because our basis is incomplete. Our DFT code calculates the quasiparticle levels. Our own scripts extrapolate them in plane waves and k-points, interpolate the corrections onto the crystal's denser bands, and for heavy atoms may estimate spin–orbit coupling from its effect in r²SCAN."}, "notes": ["VASP repeated G₀W₀ from r²SCAN on the ground state's structure, with its own PAW files, on 45 k-points. VASP also repeated the runs that extrapolate the basis, up to a cutoff of 260 eV in the screening, on a coarse mesh. The corrections for finer meshes and higher cutoffs are our DFT code's."], "caution": "Some of these results are doubtful; see the notes after them.", "values": {"band_gap_by_G₀W₀_from_r²SCAN_in_eV": 3.36, "least_direct_gap_by_G₀W₀_from_r²SCAN_in_eV": 3.36, "excess_of_the_least_direct_gap_over_the_band_gap_by_G₀W₀_from_r²SCAN_in_eV": 0}, "structure": {"cell": {"a": 4.76, "c": 3.201}, "sites": [["Sn", "2a", 0, 0, 0], ["O", "4f", 0.3059, 0.3059, 0]], "relaxed_in": "r²SCAN", "starting_structure": "a measured one from the Crystallography Open Database"}, "notes_on_the_results": {"notes": ["Band gap by G₀W₀: 3.36 eV with VASP's runs in place of those of our DFT code, against 3.31 from our DFT code alone.", "G₀W₀ was repeated only on a coarser k-mesh and with the smaller bases, with no estimate of the repeat's own error. The corrections for finer meshes and for the largest basis are our DFT code's in both results, and are unchecked."]}, "run_times": {"this_calculation": ["VASP, G₀W₀@r²SCAN quasiparticle energies with their ground state, 4 runs (6 atoms): from 64 s (8 k-points, 192 bands, 100 eV screening cutoff) to 3.2 min (45 k-points, 192 bands, 100 eV screening cutoff) on 16 vCPUs (AMD EPYC), summing to 8.0 min."]}}